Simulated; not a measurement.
{"formula": "CuSeF", "space_group": "P2/m", "property": "Bader charges", "method": {"name": "r²SCAN, with Bader's analysis of the density", "program": "our DFT code", "known_error": "In our tests on over 100 crystals, our DFT code's and VASP's mean charges of an element differed by 0.01 e in the median, and by about 0.3 e at most, in perchlorates, where our DFT code's match a calculation with all the electrons."}, "notes": ["Sites are numbered by element in the order of the structure's list, and are given only where an element's atoms differ by 0.05 e or more.", "A Bader charge is not an oxidation state: in a salt it's usually smaller, and in an alloy it also counts how the atoms share the space.", "Our own script averages the atoms' charges, and gives any maximum of the density on a bond between two like atoms of a non-metal or metalloid to those atoms.", "Electrons between the atoms, as in an electride, count as an atom's unless the density has a maximum there.", "The remaining notes are on the crystal's structure and ground state.", "Without a U, r²SCAN can turn an insulating oxide or halide with moments into a metal."], "caution": "The crystal's structure or ground state is in some doubt; see the notes after the results.", "structure": {"cell": {"a": 4.981, "b": 3.397, "c": 5.677, "beta": 104.9}, "sites": [["Cu", "1a", 0, 0, 0], ["Cu", "1h", 0.5, 0.5, 0.5], ["Se", "2m", 0.2024, 0, 0.6503], ["F", "2n", 0.2501, 0.5, 0.1606]], "relaxed_in": "r²SCAN", "starting_structure": "a calculated one from the Open Quantum Materials Database"}, "values": {"mean_charges_e": {"Cu": 0.89, "Se": -0.14, "F": -0.75}, "charges_of_unlike_sites_e": {"Cu1": 0.95, "Cu2": 0.83}, "mean_basin_volumes_Å3": {"Cu": 10.8, "Se": 22.8, "F": 12.8}}, "ground_state": {"method": "r²SCAN", "program": "our DFT code", "energy_above_hull_meV_per_atom": 91, "magnetic_order": "antiferromagnetic", "kind_of_order_is_decided_in_this_method": false}, "notes_on_the_results": {"notes": ["The remaining notes are on the crystal's structure and ground state.", "Another structure of this formula, one from Alexandria in space group C2/m, lies 13 meV per atom below the crystal.", "The magnetic order is undecided, since the lowest states are too close to rank with confidence. DFT often gives a metal weak moments that the real one lacks, so this one's may not be real."]}, "run_times": {"this_property": ["Our DFT code, r²SCAN single point with Bader charges (12 atoms, 480 k-points, spin-polarised): 1.9 min on 16 vCPUs (AMD EPYC)."]}}